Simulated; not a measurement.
{"formula": "CuZrI6", "space_group": "C2", "property": "effective masses", "method": {"name": "r²SCAN+rVV10 without spin–orbit coupling or phonons, as the bare bands' conductivity masses, averaged over each edge's carriers at 300 K", "program": "The DFT code and BoltzTraP2 26.3.1"}, "notes": ["A carrier's mass is the harmonic mean over directions.", "The distance to the next band is the least at one k-point, among the states within 0.1 eV of the edge.", "The moments are held in their order, which a real crystal may have lost at 300 K. Another order, even of nearly the same energy, can halve or double a heavy mass.", "The remaining notes are on the crystal's structure and ground state.", "r²SCAN binds monovalent Cu in halides too weakly against divalent Cu and the metal, by 0.3 to 0.5 eV for each Cu atom in our tests against measurement. So it makes the real CuCl, CuBr and CuI unstable, and halides with less Cu too stable.", "The ground state's band edges weren't searched for again with spin–orbit coupling, so its gap with that may be too wide. The ground state's two gaps alone don't show whether spin–orbit coupling has inverted the bands.", "Without a U, the gap in r²SCAN+rVV10 of a compound with moments on an open d shell can be several times too narrow.", "With spin–orbit coupling a gap in r²SCAN+rVV10 is usually too narrow, unless the bands are inverted, so it needn't be nearer the real one than the gap without.", "r²SCAN+rVV10 can choose the wrong magnetic order, or give one to a crystal that really has none."], "caution": "Some of these results are doubtful; see the notes after them.", "structure": {"cell": {"a": 7.156, "b": 12.704, "c": 6.88, "beta": 100.87}, "sites": [["Cu", "2a", 0, 0, 0], ["Zr", "2b", 0, 0.1048, 0.5], ["I", "4c", 0.198, 0.9315, 0.7516], ["I", "4c", 0.2231, 0.25, 0.7316], ["I", "4c", 0.2209, 0.5809, 0.7484]], "relaxed_in": "r²SCAN+rVV10", "starting_structure": "a calculated one, made by putting other elements into a structure from the Materials Project or the Crystallography Open Database and relaxing it with the learned potential PET-OMat"}, "values": {"electron_mass_mₑ": 8.5, "electron_masses_by_direction_mₑ": {"at 9° from [101]": 5.3, "along b": 9.7, "at 6° from [10−1]": 16}, "electron_density_of_states_mass_mₑ": 4.7, "effective_density_of_conduction_states_at_300_K_per_cm3": 2.6e+20, "distance_to_the_next_conduction_band_of_its_spin_eV": 1.58, "hole_mass_mₑ": 3.2, "hole_masses_by_direction_mₑ": {"at 19° from the normal to the ab plane": 1.9, "at 19° from a": 3.1, "along b": 11}, "hole_density_of_states_mass_mₑ": 3.2, "effective_density_of_valence_states_at_300_K_per_cm3": 1.4e+20, "distance_to_the_next_valence_band_of_its_spin_eV": 0.01}, "ground_state": {"method": "r²SCAN+rVV10", "program": "dft", "energy_above_hull_meV_per_atom": 35, "magnetic_order": "antiferromagnetic"}, "notes_on_the_results": {"notes": ["Spin–orbit coupling, which is left out, takes much of r²SCAN+rVV10's gap, so the real masses may be far from these, and even several times lighter.", "The gap of these bands, 0.37 eV, is well under HSE06's, 1.02, but HSE06 can overstate the gaps of such compounds, so either may be the nearer.", "The magnetic cell is twice as large as the crystal's primitive cell. That folds the bands, so the next band can be the same one, brought from another wavevector."], "on_the_method": {"known_error": "We have no test on magnets or on bands as narrow as its electrons' and holes', whose masses depend strongly on the functional, and whose real carriers often hop as small polarons."}}, "run_times": {"this_property": ["r²SCAN+rVV10 single point with band energies, 7 runs (16 atoms, 72 k-points, spin-polarised): from 49 s (bands at 1 k-point) to 12 min (bands at 320 k-points) on 16 vCPUs (Intel Xeon), summing to 31 min.", "BoltzTraP2, band interpolation and Boltzmann transport (16 atoms, 16 bands, 476 irreducible k-points): 13 s on 4 vCPUs (AMD EPYC).", "Together these used 8.4 vCPU-hours."]}}